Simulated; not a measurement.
{"property": "core-level binding energies and their shifts (XPS)", "surface": "dried amorphous SiO₂, with strained, exposed Si and 1.4 free OH per nm²", "species": "NMe3 (trimethylamine), adsorbed whole. Its N is bonded to 1 Si of the surface.", "structure_from": "r²SCAN+rVV10 in our DFT code relaxed it, after a search with a learned potential. It's the lowest structure found in which the adsorbate stays whole, and its reactions, which may lead lower, weren't searched for.", "series": ["Core levels after adsorption of ammonia and the methylamines on dried amorphous SiO₂, with strained, exposed Si and 1.4 free OH per nm², changing the number of methyl groups", "Core levels after adsorption of NMe3 on amorphous SiO₂, changing how the surface is ended"], "slab": "The slab was cut from a glass that the learned potential PET-MAD-S 1.6 quenched from the melt, and that r²SCAN+rVV10 relaxed to zero stress. Its lower part is held, and the cut bonds there are capped with H or OH. That potential chose which silanols to condense, and annealed the top, and r²SCAN+rVV10 then chose among several forms. Here its cell has 58 O, 29 Si, 17 H, 3 C and N in all, on 1.45 nm², which makes 0.69 of the added species per nm². This is one patch of 1.5 nm² of one glass, whose sites differ from each other and from other patches'. It has strained small rings, and hollows about 5 Å deep. Its two silanols are a vicinal pair, with no hydrogen bond. One top Si is strongly flattened, and may be unusually reactive. The clean face is metastable, as a rearranged form of a slab of 95 atoms lies about 2.4 eV lower in r²SCAN+rVV10.", "definition": "A binding energy is the energy that takes one electron out of that atom's core shell, with the other electrons relaxed and the nuclei held, as in the main line of an X-ray photoelectron spectrum (XPS). It counts from the clean face's vacuum level, with the substrate's own lines held where they are on the clean face, as spectra are aligned in practice. A measured spectrum counts from the sample's Fermi level, and so lies several eV lower, so it's the distances between the lines here, the substrate's included, that compare with one. A shift is this line less the other, so that a positive one is a higher binding energy. Its initial-state part is the change in the depth of the shell's Kohn–Sham level without a hole, and its final-state part is the rest, which is negative where the hole is better screened. Satellites, multiplets and vibrations are left out.", "method": "Plane-wave PAW DFT in VASP 6.6.1, in r²SCAN, HSE06 and PBEsol, all on that one structure, with a cutoff of 450 eV, real-space projectors, Gaussian smearing of 0.05 eV, the Γ point, and the Coulomb kernel cut off across the vacuum. The PAW files are O, Si_GW, H, C and N_GW. Each energy is the difference of two self-consistent total energies, with and without the hole (ΔSCF). The hole is spherical and has no spin, and the rest of the core is frozen. The runs have no spin. The electron leaves the slab. Our own classical correction turns the thin slab, with a hole in every cell, into a thick solid with one hole. It treats the hole as a charge in a layered dielectric (after Komsa and Pasquarello, Phys. Rev. Lett. 110, 095505, 2013), whose permittivity is the slab's own answer to a field in r²SCAN. With a hole the bands' fillings are held, with few or no empty bands, so VASP's warnings of too few bands and of their order are expected. The energy is minimised until a step gains under 3 meV, or for at most 16 steps (twice, if those still gain over 30), in PBEsol from the ground state's orbitals, and then in each other functional from the last one's. That aims at the state which grows out of the ground state, though where the hole pulls an empty level down, electrons can drift into it. Charges are Bader's, from critic2, and count the hole's own. They're only a rough guide to a shift, since a hole makes its atom's basin swell, and the border between two atoms of one element moves easily. So a species' gain of Bader electrons overstates what the hole draws from the slab, most of all where its atom is bonded to the surface. A bond here is a distance within about 0.4 Å of the sum of two covalent radii.", "scale": "The calculation gives only differences, so each functional is made to match one measured line of each element, which no shift depends on: N 1s at 405.52 eV in NH3 gas (as given by Jana and Herbert, 2023); C 1s at 290.84 eV in CH4 gas (as given by Wang and Chong, 2025); Si 2p3/2 at 107.1 eV in SiH4 gas (our estimate from the 107.3 eV that Ozaki et al., 2016 give for Si 2p, which we take for the doublet's centre); O 1s at 539.9 eV in H2O gas (as given by Ozaki et al., 2016).", "known_errors": "Our lab check was on OH, water and small molecules on oxides, half of them on TiO₂. r²SCAN missed 14 measured shifts between two lines of one element in one sample by 0.30 eV on average, or 11% of their mean size (HSE06 by 0.31 eV and PBEsol by 0.29 eV), and by 1.1 at most, and had the right sign in 14 of the 14 of 0.2 eV or more. It missed 4 distances between lines of unlike elements by 0.34 eV on average, or 0.16% (HSE06 by 0.26 eV and PBEsol by 0.53 eV), and by 0.5 at most. That met our own marks. It had no case like this one, with such a species on this sort of substrate, so these values' errors may be larger. On the molecules by which we chose the PAW files, r²SCAN's shifts differed on average from those of all-electron PySCF, whose whole core relaxes, by 0.04 eV for N (1%; 8 molecules; 0.02 eV in the final-state part alone), 0.05 eV for C (1%; 10 molecules; 0.03 eV in the final-state part alone), 0.18 eV for Si (7%; 6 molecules; 0.11 eV in the final-state part alone) and 0.03 eV for O (2%; 8 molecules; 0.05 eV in the final-state part alone). In tests on a few insulators and semiconductors, a line moved by 0.03 eV on average and 0.16 at most with the holes twice as far apart, at the same coverage (21 holes, in PBEsol); by 0.03 eV on average and 0.10 at most with a thicker slab (9 holes, in PBEsol); by 0.01 eV on average and 0.08 at most with a finer k-mesh (15 holes, in PBEsol); by 0.03 eV on average and 0.13 at most with a cutoff of 600 eV and exact projectors (9 holes, in r²SCAN). Between our thin slabs of one compound, the distance of the substrate's own lines from each other varies by up to about 0.4 eV (0.7 in SrTiO₃). No shift of a surface species from a free molecule was checked against measurements, and such a one also has the error of the face's vacuum level. The lines are for this coverage, and include the field of the species in the other cells. In three PBEsol tests outside metals, a quarter of the coverage moved a line by 0.14 to 0.37 eV, or 14 to 27% of the species' change to the vacuum level. A line also depends on its structure: bonds 0.02 Å shorter moved one molecule's Hf 4f by 0.22 eV.", "substrate": {"about": "Its own lines are of a hole on one atom near the clean slab's middle, which is only 5 Å under its outermost atoms, moved by their initial-state shifts to the mean of that element's atoms there.", "binding_energy_eV": {"Si 2p3/2": {"r²SCAN": 108.81, "HSE06": 108.85, "PBEsol": 108.57}, "O 1s": {"r²SCAN": 538.17, "HSE06": 538.16, "PBEsol": 538.18}}, "standard_deviation_of_those_atoms'_levels_in_r²SCAN_eV": {"Si": 0.18, "O": 0.16}, "electronic_permittivity_in_the_slab's_middle_in_r²SCAN": 2.3, "change_of_the_vacuum_level_from_the_clean_face's_in_r²SCAN_eV": -1.14}, "lines": [{"line": "N 1s", "atom": "N1", "which_is": "N in NMe3, bonded to 3 C, and to Si of the surface", "atoms_like_it_with_itself": 1, "bond_lengths_ang": {"C": [1.49, 1.49, 1.5], "surface Si": [1.95]}, "height_over_the_clean_face's_outermost_heavy_atom_ang": 0.3, "binding_energy_eV": {"r²SCAN": 407.31, "HSE06": 407.41, "PBEsol": 407.42}, "shifts": [{"from": "free NMe3's N bonded to 3 C", "eV": {"r²SCAN": 2.56, "HSE06": 2.62, "PBEsol": 2.5}, "initial-state_part_in_r²SCAN_eV": 3.69, "final-state_part_in_r²SCAN_eV": -1.13}], "in_r²SCAN": {"bader_charge_without_and_with_the_hole_e": [-1.26, -1.21], "species'_gain_of_bader_electrons_with_the_hole": 0.14, "correction_for_the_hole's_images_already_included_eV": 2.35}}, {"line": "C 1s", "atom": "C2", "which_is": "C in NMe3, bonded to 3 H and N", "atoms_like_it_with_itself": 3, "bond_lengths_ang": {"H": [1.08, 1.09, 1.09], "N": [1.49]}, "height_over_the_clean_face's_outermost_heavy_atom_ang": 1.3, "binding_energy_eV": {"r²SCAN": 292.37, "HSE06": 292.42, "PBEsol": 292.3}, "shifts": [{"from": "free NMe3's C bonded to 3 H and N", "eV": {"r²SCAN": 1.1, "HSE06": 1.13, "PBEsol": 1.02}, "initial-state_part_in_r²SCAN_eV": 1.9, "final-state_part_in_r²SCAN_eV": -0.8}], "in_r²SCAN": {"bader_charge_without_and_with_the_hole_e": [0.26, -0.81], "species'_gain_of_bader_electrons_with_the_hole": 0.1, "range_of_the_like_atoms'_initial-state_shifts_from_this_one_eV": [-0.13, 0.05], "correction_for_the_hole's_images_already_included_eV": 2.44}}, {"line": "Si 2p3/2", "atom": "Si3", "which_is": "surface Si bonded to 4 O, and to N of the species", "atoms_like_it_with_itself": 1, "bond_lengths_ang": {"O": [1.71, 1.72, 1.74, 1.75], "species N": [1.95]}, "height_over_the_clean_face's_outermost_heavy_atom_ang": -1.5, "binding_energy_eV": {"r²SCAN": 109.12, "HSE06": 109.21, "PBEsol": 108.86}, "shifts": [{"from": "the substrate's own line", "eV": {"r²SCAN": 0.31, "HSE06": 0.35, "PBEsol": 0.29}, "initial-state_part_in_r²SCAN_eV": 0.66, "final-state_part_in_r²SCAN_eV": -0.35}], "in_r²SCAN": {"bader_charge_without_and_with_the_hole_e": [3.2, 3.23], "correction_for_the_hole's_images_already_included_eV": 2.19}}], "agreement_of_the_functionals": {"shifts_whose_sign_they_agree_on": 3, "shifts_whose_sign_they_disagree_on": 0, "their_mean_span": "0.10 eV, or 7% of the shifts' mean size"}, "clean_face's_top_atoms'_binding_energies_in_r²SCAN_eV": ["Si bonded to 4 O, 1.1 Å deep: 109.34"], "structure": {"about": "In Å, with z along the outward normal. The atoms with lines are numbered, and the rest of the species and the slab's nearest atoms follow.", "cell_ang": [[12.048, 0.0, 0.0], [-0.184, 12.041, 0.0], [0.0, 0.0, 23.0]], "atoms": ["N1 0.00 0.00 0.00", "C2 -0.76 0.75 1.04", "Si3 -0.74 0.20 -1.79", "C 1.40 0.52 -0.02", "C 0.02 -1.44 0.42", "H 1.98 -0.03 -0.75", "H 1.38 1.58 -0.29", "H 1.84 0.39 0.97", "H -0.99 -1.84 0.34", "H 0.36 -1.49 1.45", "H 0.68 -2.00 -0.23", "H -0.71 1.81 0.84", "H -0.32 0.53 2.01", "H -1.80 0.42 1.02", "O 0.30 1.17 -2.73", "O -1.48 1.68 -1.35", "O 0.19 -1.18 -2.30", "O -2.27 -0.64 -1.63", "O -2.09 0.67 -4.17", "O 2.13 -4.56 -0.82", "O 2.41 -0.47 -3.72", "Si 1.37 -1.65 -3.30", "O 2.32 -2.84 -2.69", "Si -2.83 2.47 -1.62", "Si 0.33 1.91 -4.14", "Si -3.87 -0.26 -1.86", "O -4.01 1.30 -1.31", "O 2.08 -7.15 -0.30", "O -1.90 -1.95 -4.09", "O -2.56 3.97 -0.98", "Si 3.27 -3.78 -1.78", "Si -2.86 -0.72 -4.48"]}, "run_times": ["the ground state of a slab in VASP, in PBEsol and then r²SCAN and then HSE06, with its answer to a field (108 atoms): 982 s on 16 vCPUs (AMD EPYC).", "a core hole of a slab in VASP, in PBEsol and then r²SCAN and then HSE06, 3 runs (108 atoms): 477 to 628 s each on 16 vCPUs (AMD EPYC, Intel Xeon)."]}